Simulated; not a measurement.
{"series": "Loss of NMe2 from Al(NMe2)ₙ(NH2)₃₋ₙ as a radical, in the gas", "what_changes": "the number of NMe2 ligands, n", "about": "These values are gathered from the members' own records, and the series may have further members that aren't given here. A pair of members is compared in the methods that have both. The methods disagree on it if two put it in opposite orders, each by more than any stated margin, and it's otherwise too close to tell if one is within that margin. Signs are counted likewise. A percentage is null where the mean size is within the margin. Agreement between methods doesn't show that they're right.", "quantities": [{"quantity": "the reaction's enthalpy at 298 K, in kJ/mol", "methods_and_checks": ["Single points, in Gaussian bases, on PBE0-D3(BJ) structures, with shared vibrational and spin–orbit terms. CCSD(T) is in a triple-zeta basis, with MP2's correction to quadruple zeta. A member may never have been made. The check that follows covers only the members that are marked as within it. On 36 measured main-group bond enthalpies (nearly all to H, halogens or alkyls, and none of them to Ga or In), ωB97M-V is off by a mean of 10 kJ/mol (3.1%), and passes the marks that were set beforehand."], "members": [{"member": "Al(NH2)2(NMe2)", "ωB97M-V": 395.5, "PBE0-D3(BJ)": 363.9, "r²SCAN-D4": 354.8, "ωB97M(2)": 388.8, "CCSD(T)": 389.7}, {"member": "Al(NH2)(NMe2)2", "ωB97M-V": 393.8, "PBE0-D3(BJ)": 361.1, "r²SCAN-D4": 351.4, "ωB97M(2)": 386.1, "CCSD(T)": 386.5}, {"member": "Al(NMe2)3", "ωB97M-V": 397.7, "PBE0-D3(BJ)": 364.9, "r²SCAN-D4": 353.9, "ωB97M(2)": 390.4, "CCSD(T)": 390.0}], "agreement": {"margin": 4.0, "all methods": {"on_each_member's_sign": {"agree": 3, "disagree": 0}, "on_each_pair's_order": {"agree": 0, "disagree": 0, "too_close_to_tell": 3}}, "PBE0-D3(BJ) against ωB97M-V": {"on_each_member's_sign": {"agree": 3, "disagree": 0}, "on_each_pair's_order": {"agree": 0, "disagree": 0, "too_close_to_tell": 3}, "mean_difference": -32.4, "mean_absolute_difference_as_percent_of_the_mean_size": 8.2, "mean_absolute_difference_in_changes_between_members_as_percent_of_their_mean_size": null}, "r²SCAN-D4 against ωB97M-V": {"on_each_member's_sign": {"agree": 3, "disagree": 0}, "on_each_pair's_order": {"agree": 0, "disagree": 0, "too_close_to_tell": 3}, "mean_difference": -42.3, "mean_absolute_difference_as_percent_of_the_mean_size": 10.7, "mean_absolute_difference_in_changes_between_members_as_percent_of_their_mean_size": null}, "ωB97M(2) against ωB97M-V": {"on_each_member's_sign": {"agree": 3, "disagree": 0}, "on_each_pair's_order": {"agree": 0, "disagree": 0, "too_close_to_tell": 3}, "mean_difference": -7.23, "mean_absolute_difference_as_percent_of_the_mean_size": 1.8, "mean_absolute_difference_in_changes_between_members_as_percent_of_their_mean_size": null}, "CCSD(T) against ωB97M-V": {"on_each_member's_sign": {"agree": 3, "disagree": 0}, "on_each_pair's_order": {"agree": 0, "disagree": 0, "too_close_to_tell": 3}, "mean_difference": -6.93, "mean_absolute_difference_as_percent_of_the_mean_size": 1.8, "mean_absolute_difference_in_changes_between_members_as_percent_of_their_mean_size": null}}}, {"quantity": "the length of the bond that breaks, in Å", "methods_and_checks": ["Relaxed in PBE0-D3(BJ), in the DFT code. On 33 measured gas-phase bond lengths, PBE0-D3(BJ) is off by a mean of 0.009 Å (0.5%), and passes the marks that were set beforehand."], "members": [{"member": "Al(NH2)2(NMe2)", "PBE0-D3(BJ)": 1.775}, {"member": "Al(NH2)(NMe2)2", "PBE0-D3(BJ)": 1.776}, {"member": "Al(NMe2)3", "PBE0-D3(BJ)": 1.777}]}]}